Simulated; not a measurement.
{"formula": "RhPd2Be3", "space_group": "P4/mmm", "property": "orbital make-up of the electronic states", "method": {"name": "r²SCAN, with Löwdin's projections of the states", "program": "our DFT code", "known_error": "In our tests on 61 crystals, our DFT code and VASP agreed within 0.05 eV on a centre and 1 point on a share nine times in ten, but another choice of orbitals often changes a share by 10 to 60% of itself, and typically moves a centre by 0.1 eV, or by 0.3 for an early metal's d and 0.7 for a metal's p."}, "notes": ["Our DFT code projects the states on free atoms' orbitals, made orthogonal by Löwdin's method, and our own script averages over energy, so counts and shares are approximate.", "A shell's centre is the mean energy of the middle 80% of its filled states, over all its element's atoms, and its marks are the means around their 10% and 90% points. Its count includes its share of the bonds, so a formally empty shell has one too.", "Energies are from the Fermi level, and states are counted down to −12 eV. A shell may have gaps between its marks, so its centre is a mean and needn't be a level. Weight in a distant band can pull a mark far out, and the centre too.", "Densities of states are of both spins, and are converged to about 5%, except beside narrow peaks and in dips. Those at the Fermi level are averaged over about 0.1 eV, so beside a steep edge they take in its tail."], "caution": "Some of these results are doubtful; see the notes after them.", "structure": {"cell": {"a": 2.798, "c": 8.369}, "sites": [["Rh", "1a", 0, 0, 0], ["Pd", "2g", 0, 0, 0.3332], ["Be", "1d", 0.5, 0.5, 0.5], ["Be", "2h", 0.5, 0.5, 0.1502]], "relaxed_in": "r²SCAN", "starting_structure": "a calculated one from the Alexandria database"}, "values": {"filled_shells": {"Rh 4d": {"electrons_per_atom": 8.3, "centre_eV": -2.88, "lower_mark_eV": -5.4, "upper_mark_eV": -1.0}, "Pd 4d": {"electrons_per_atom": 9.2, "centre_eV": -3.86, "lower_mark_eV": -5.9, "upper_mark_eV": -2.0}}, "states_at_the_fermi_level_per_eV_per_atom": 0.13, "mean_states_per_eV_per_atom_in_ranges_from_the_fermi_level": {"−1.5 to 0 eV": 0.4, "−0.3 to 0 eV": 0.15, "0 to 0.3 eV": 0.13, "0 to 1.5 eV": 0.22}, "shares_at_the_fermi_level_percent": {"Pd 4d": 24, "Rh 4d": 19, "the rest": 57}, "states_at_the_fermi_level_per_eV_per_atom_of_its_element": {"Rh 4d": 0.16, "Pd 4d": 0.094}}, "ground_state": {"method": "r²SCAN", "program": "our DFT code", "energy_above_hull_meV_per_atom": 0, "magnetic_order": "none"}, "notes_on_the_results": {"notes": ["Within 1.5 eV of the Fermi level the density of states, per eV and atom and averaged over about 0.1 eV, is highest (0.71) at −1.45 eV. Within 1.5 eV of the Fermi level it is lowest (0.13) at the Fermi level.", "The rest of the states lies in shells that aren't named, such as most elements' outer s, or in no orbital, as between the atoms. At the Fermi level it is so large that the named shells are a poor description. Most metals' empty p shells aren't projected on, so their neighbours' counts and shares take in part of that weight."]}, "run_times": {"this_property": ["Our DFT code, r²SCAN single point with density of states (6 atoms, 845 k-points, 4,232-point k-mesh for the density of states): 36 s on 4 vCPUs (Intel Xeon)."]}}